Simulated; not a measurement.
{"formula": "Ag5Sb", "space_group": "P-62m", "property": "plasma frequency and Fermi velocity", "method": {"name": "r²SCAN", "program": "The DFT code and BoltzTraP2 26.3.1", "known_error": "In our tests on 28 metals, its plasma frequencies missed the measured ones by 13% in the median and were mostly too high, most of all in the magnets Fe and FeSn, at 1.7 and 2.6 times the measured."}, "notes": ["BoltzTraP2 interpolated the bands from 168 irreducible k-points. The sums over the Fermi surface are at 300 K, without spin–orbit coupling. The plasma frequency is Drude's, unscreened. All electrons are taken to have one mean free path λ, which isn't calculated. Correlations that make electrons heavier are left out."], "caution": "The crystal's structure or ground state is in some doubt; see the notes after the results.", "values": {"plasma_frequency_eV": 5.83, "rms_fermi_velocity_1e5_m_per_s": 8.59, "resistivity_times_mean_free_path_1e-16_ohm_m2": 13.2, "lowest_plasma_frequency_eV": 5.48, "highest_plasma_frequency_eV": 6.48, "resistivity_times_mean_free_path_along_best_axis_1e-16_ohm_m2": 11.3, "resistivity_times_mean_free_path_along_worst_axis_1e-16_ohm_m2": 14.3}, "structure": {"cell": {"a": 5.219, "c": 4.74}, "sites": [["Ag", "2c", "1/3", "2/3", 0], ["Ag", "3g", 0.3435, 0, 0.5], ["Sb", "1a", 0, 0, 0]], "relaxed_in": "r²SCAN", "starting_structure": "a calculated one from the Alexandria database"}, "ground_state": {"method": "r²SCAN", "program": "dft", "energy_above_hull_meV_per_atom": 44, "magnetic_order": "none"}, "notes_on_the_results": {"notes": ["The plasma frequency is 5.48 eV in the ab plane and 6.48 along c, with a root mean square of 5.83. On their own k-mesh, these sums have 0.33 states per eV and atom at the Fermi level.", "The resistivity times λ is 14.3 × 10⁻¹⁶ Ω m² in the ab plane and 11.3 along c, with a harmonic mean of 13.2.", "The remaining notes are on the crystal's structure and ground state.", "Another structure of this formula, one from Alexandria in space group Cmmm, lies 6 meV per atom below the crystal."]}, "run_times": {"this_property": ["r²SCAN single point with band energies, 2 runs (6 atoms, 576 k-points): 17 s (bands at 72 k-points) and 22 s (bands at 168 k-points) on 4 vCPUs (AMD EPYC).", "r²SCAN single point with band energies (6 atoms, 576 k-points, bands at 320 k-points): 13 s on 16 vCPUs (AMD EPYC).", "BoltzTraP2, band interpolation and Boltzmann transport, 2 runs (6 atoms, 4 bands): 7 s (168 irreducible k-points) and 10 s (72 irreducible k-points) on 4 vCPUs (AMD EPYC).", "Together these used 7.2 vCPU-minutes."]}}